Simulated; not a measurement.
{"formula": "GeAsP", "space_group": "C2", "property": "effective masses", "method": {"name": "r²SCAN+rVV10 without spin–orbit coupling or phonons, as the bare bands' conductivity masses, averaged over each edge's carriers at 300 K", "program": "The DFT code and BoltzTraP2 26.3.1", "known_error": "In our tests against HSE06 with spin–orbit coupling, r²SCAN's mean masses were 8% off for the electrons of 12 semiconductors and 13% off for the holes of nine, which were mostly too light."}, "notes": ["The layers lie in the bc plane.", "A carrier's mass is the harmonic mean over directions.", "The distance to the next band is the least at one k-point, among the states within 0.1 eV of the edge.", "Coordinates of k are in the reciprocal axes of the conventional cell.", "The remaining notes are on the crystal's structure and ground state.", "The gap in r²SCAN+rVV10 is typically 20 to 30% too narrow, by our tests."], "structure": {"cell": {"a": 12.807, "b": 5.036, "c": 5.041, "beta": 110.36}, "sites": [["Ge", "4c", 0.2499, 0, 0.246], ["As", "4c", 0.1217, 0.6594, 0.2969], ["P", "4c", 0.1329, 0.3314, 0.9783]], "relaxed_in": "r²SCAN+rVV10", "starting_structure": "a calculated one from the Alexandria database"}, "values": {"electron_mass_mₑ": 0.45, "electron_masses_by_direction_mₑ": {"at 9° from c": 0.37, "along b": 0.38, "at 9° from the normal to the bc plane": 0.75}, "electron_mass_within_layers_mₑ": 0.38, "electron_density_of_states_mass_mₑ": 1.2, "effective_density_of_conduction_states_at_300_K_per_cm3": 3.1e+19, "conduction_bottom_at": "near k = (0.31, 0.23, −0.24)", "distance_to_the_next_conduction_band_eV": 1.02, "hole_mass_mₑ": 0.92, "hole_masses_by_direction_mₑ": {"at 18° from [10−1]": 0.71, "along b": 0.93, "at 31° from [101]": 1.3}, "hole_mass_within_layers_mₑ": 0.88, "hole_density_of_states_mass_mₑ": 2.0, "effective_density_of_valence_states_at_300_K_per_cm3": 7e+19, "valence_top_at": "near k = (0.42, 0, −0.46)", "distance_to_the_next_valence_band_eV": 0.28}, "ground_state": {"method": "r²SCAN+rVV10", "program": "dft", "energy_above_hull_meV_per_atom": 60, "magnetic_order": "none"}, "run_times": {"this_property": ["r²SCAN+rVV10 single point with band energies, 2 runs (6 atoms, 60 k-points): 6 s (bands at 2 k-points) and 15 s (bands at 112 k-points) on 4 vCPUs (AMD EPYC).", "r²SCAN+rVV10 single point with band energies, 4 runs (6 atoms, 60 k-points): from 10 s (bands at 275 k-points) to 11 s (bands at 320 k-points) on 16 vCPUs (AMD EPYC), summing to 42 s.", "BoltzTraP2, band interpolation and Boltzmann transport (6 atoms, 4 bands, 595 irreducible k-points): 13 s on 4 vCPUs (AMD EPYC).", "Together these used 13 vCPU-minutes."]}}